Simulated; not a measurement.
{"material": "Hf0.5Zr0.5O2 with Sr on 6.25% of the cation sites and compensating vacancies on 3.12% of the O sites, as a (001) film at 0% biaxial strain", "series": ["Hf0.5Zr0.5O2 with n Sr on cation sites and n anion vacancies, in a cell of 32 formula units, as a (001) film at 0% strain: the number n changes", "Fluorite oxides with 2 Sr on cation sites and 2 anion vacancies, in a cell of 32 formula units, as a (001) film at 0% strain: the host changes", "Hf0.5Zr0.5O2 with 2 X on cation sites and 2 anion vacancies, in a cell of 32 formula units, as a (001) film at 0% strain: the element X changes", "Hf0.5Zr0.5O2 with 2 Sr on cation sites and 2 anion vacancies, in a cell of 32 formula units, as a (001) film: the strain changes"], "method": "Plane-wave PAW DFT in our DFT code, with static nuclei, in a neutral periodic cell of 32 formula units, Hf15Zr15Sr2O62. Structures were searched with the learned potential PET-MAD, which also proposed the steps, and relaxed on r²SCAN+rVV10's forces at the k-point (¼, ¼, ¼). Values in r²SCAN, PBEsol and LDA are each relaxed again in that functional, on its own lattice, and HSE06's are single points on the r²SCAN+rVV10 structures. Energies, gaps and charges are taken on four k-points that include Γ, after a search for lower electronic states, which also tries spin in the main method, and in the others if the gap is narrow. A gap is between the last filled and the first empty level there, a defect's included. The smooth cutoff is centred at 570 eV, or 510 eV in HSE06. The film is a bulk cell with no surfaces, whose plane is held at this strain from the same composition's stress-free polar phase (positive is tensile). It can stretch and shear out of that plane. The polar phase's long axis is a, its polar and spacer layers alternate along b, and its polar axis is c. Space groups are those of the pure oxides. Each phase was tested for a plateau by relaxing its atoms further, towards 0.001 eV/Å, and then its cell if they moved, and any fall of over 0.5 meV per formula unit was kept. The cations are in one fixed quasi-random arrangement. Coordinations are Hoppe's effective ones, with their weighted bond lengths. PET-MAD tried each compensating vacancy or guest anion on each site in turn, separately in each stress-free phase. With several such vacancies that reaches only a few of their arrangements, so a phase's lowest one may lie several to tens of meV per formula unit under the one that is given. The search for the tetragonal phase leans against forms in which Hf and Zr lose their eighth bond, and of two searches for a sevenfold phase, one that keeps it whole is preferred to one that half collapses. Each rival phase is clamped to the same plane, in the lowest of the orientations that fit it best. The polar phase has the film's named orientation, and is listed again in its own lowest one, which is the fair match for its rivals. Lattices are in the first one's axes. The orientations that are tried follow the pure phase's shape and symmetry, so with dopants or vacancies an untried one can lie lower. The other methods keep the main one's orientations, which needn't be their lowest, as the functionals differ in how far they favour a denser one. A phase that wasn't found may last in an orientation that fits less well. Two cells' levels are lined up by the mean electrostatic potential at their O atoms. There is no vibrational, surface or interface energy.", "known_errors": ["The checks against measurements give mean differences, for r²SCAN+rVV10 unless another method is named. Our marks were set beforehand. A value's is in brackets, and changes between compositions or stresses have to be within 50% of their size, with 80% going the right way.", "The polar phase's lattice constants, against measured ones of HfO2 with Ce, Y or Zr and of ZrO2: 0.6% off on 16 values (mark 1%). This met our marks.", "The HSE06 gap, against a film of Hf0.5Zr0.5O2: 6% too high on 1 value (mark 10%). This met our marks.", "The tetragonal phase's energy over the monoclinic's at 0 K, against the heats of that change in hot HfO2 and ZrO2: 28% too high on 2 values (mark 30%); the change is 98% off. This missed our marks.", "Whether the dopants with which one lab found a high remanent polarisation (Y, La, Sr, Ba, Nd, Sm and Er) favour polar over monoclinic HfO2, at 6.25%, more than those with a low one (Al, Ga, In, Mg, Co and Ni): 42 of 42 pairs go the right way. This met our marks. The order within either group wasn't tested.", "Which way HfO2's phases move with more Y, Sr, Ba, Mg or Ce, against experiment: 5 of 6 go the right way. This met our marks. The wrong one is Mg's.", "Other dopants weren't checked, nor the effects of vacancies or strain.", "VASP's r²SCAN+rVV10 differs by 6% on 23 energies (of 36 meV per formula unit on average).", "In undoped crystals, on 33 energies (of 47 meV per formula unit on average), the differences from the RPA are 6% for r²SCAN+rVV10, 33% for r²SCAN, 13% for PBEsol, 35% for LDA and 50% for HSE06.", "A doped cell's stress-free phases are searched twice, the second time harder. So a lower form may remain.", "Another quasi-random arrangement of the dopants changed 84 energies between phases by 24% on average, and 28 meV per formula unit at most."], "doubts": ["Some of these results are doubtful; see the notes after them."], "energy_over_the_polar_phase_meV_per_formula_unit": {"monoclinic (P2₁/c)": {"r²SCAN+rVV10": -11.0, "r²SCAN": -23.4, "PBEsol": -25.5, "LDA": -14.3, "HSE06": -31.4, "methods_agree_on_the_sign": "yes"}, "antipolar orthorhombic (Pbca)": {"r²SCAN+rVV10": -21.5, "r²SCAN": -18.4, "PBEsol": -17.8, "LDA": -19.3, "HSE06": -16.4, "methods_agree_on_the_sign": "yes"}, "tetragonal (P4₂/nmc)": {"r²SCAN+rVV10": -5.5, "r²SCAN": -4.1, "PBEsol": -7.5, "LDA": -15.2, "HSE06": -7.8, "methods_agree_on_the_sign": "yes"}, "best-oriented polar": {"r²SCAN+rVV10": 0.0, "r²SCAN": 0.0, "PBEsol": 0.0, "LDA": 0.0, "HSE06": 0.0, "methods_agree_on_the_sign": "too close to tell"}}, "lowest_of_these": {"r²SCAN+rVV10": "antipolar", "r²SCAN": "monoclinic", "PBEsol": "monoclinic", "LDA": "antipolar", "HSE06": "monoclinic"}, "changes": {"from": "Hf0.5Zr0.5O2 with Sr on 6.25% of the cation sites and compensating vacancies on 3.12% of the O sites, stress-free", "the monoclinic (P2₁/c) phase's energy over that of the polar phase in the film's named orientation, in meV per formula unit": {"r²SCAN+rVV10": 3.5, "r²SCAN": 5.8, "PBEsol": 4.9, "LDA": 3.8, "HSE06": 8.2, "methods_agree_on_the_sign": "yes"}, "the antipolar orthorhombic (Pbca) phase's energy over that of the polar phase in the film's named orientation, in meV per formula unit": {"r²SCAN+rVV10": 1.4, "r²SCAN": 1.2, "PBEsol": 1.2, "LDA": 1.3, "HSE06": 0.2, "methods_agree_on_the_sign": "too close to tell"}, "the tetragonal (P4₂/nmc) phase's energy over that of the polar phase in the film's named orientation, in meV per formula unit": {"r²SCAN+rVV10": 16.0, "r²SCAN": 14.6, "PBEsol": 14.9, "LDA": 16.6, "HSE06": 14.5, "methods_agree_on_the_sign": "yes", "note": "In the other case the tetragonal cell has lost many of its eighth bonds."}, "the polar phase's gap, in eV": {"r²SCAN+rVV10": 0.0, "r²SCAN": -0.01, "PBEsol": -0.01, "LDA": 0.0, "HSE06": -0.01, "methods_agree_on_the_sign": "too close to tell"}, "the polar phase's last filled and first empty levels, in eV": {"HSE06": [0.0, 0.0]}}, "phases": {"polar orthorhombic (Pca2₁)": {"search": "PET-MAD relaxed 17 starts, of which 17 kept this phase, and r²SCAN+rVV10 refined 1.", "r²SCAN+rVV10": {"a_b_c_A": [5.275, 5.046, 5.113], "volume_per_cation_site_A3": 34.02, "by_element": {"Sr": {"coordination": 6.2, "bond_A": 2.452, "bader_charge_e": 1.6}, "Hf": {"coordination": 6.6, "bond_A": 2.126, "bader_charge_e": 2.72}, "Zr": {"coordination": 6.4, "bond_A": 2.138, "bader_charge_e": 2.68}, "O": {"coordination": 3.3, "bond_A": 2.134, "bader_charge_e": -1.36}}, "mean_anion_shifts_from_fluorite_A": {"tetragonal_along_a": 0.344, "polar_along_c": 0.276, "antipolar_along_c": 0.275}, "mean_stress_in_the_plane_GPa": 0.1, "rms_shift_from_the_pure_phase_A": 0.15}, "r²SCAN": {"a_b_c_A": [5.29, 5.058, 5.128], "angles_deg": [89.9, 90.1, 90.0]}, "PBEsol": {"a_b_c_A": [5.266, 5.04, 5.107], "angles_deg": [89.9, 90.1, 90.0]}, "LDA": {"a_b_c_A": [5.219, 5.002, 5.063], "angles_deg": [89.9, 90.1, 90.0]}, "gap_eV": {"r²SCAN+rVV10": 4.01, "r²SCAN": 4.06, "PBEsol": 3.55, "LDA": 3.52, "HSE06": 5.11}, "lowest_sites_found": [{"what": "anion vacancy", "bonded_sites": ["Hf", "Sr", "Zr"], "nearest_dopant_A": 2.0, "nearest_vacancy_A": 7.0}, {"what": "anion vacancy", "bonded_sites": ["Hf", "Sr", "Zr"], "nearest_dopant_A": 2.0, "nearest_vacancy_A": 7.0}]}, "monoclinic (P2₁/c)": {"search": "PET-MAD relaxed 18 starts, of which 18 kept this phase, and r²SCAN+rVV10 refined 2.", "r²SCAN+rVV10": {"a_b_c_A": [5.275, 5.046, 5.285], "angles_deg": [98.2, 90.0, 90.0], "volume_per_cation_site_A3": 34.8, "by_element": {"Sr": {"coordination": 5.6, "bond_A": 2.415, "bader_charge_e": 1.6}, "Hf": {"coordination": 6.6, "bond_A": 2.121, "bader_charge_e": 2.71}, "Zr": {"coordination": 6.5, "bond_A": 2.133, "bader_charge_e": 2.67}, "O": {"coordination": 3.3, "bond_A": 2.131, "bader_charge_e": -1.35}}, "mean_stress_in_the_plane_GPa": -0.9}, "r²SCAN": {"a_b_c_A": [5.29, 5.058, 5.317], "angles_deg": [98.4, 90.0, 90.0]}, "PBEsol": {"a_b_c_A": [5.266, 5.04, 5.297], "angles_deg": [98.5, 90.0, 90.0]}, "LDA": {"a_b_c_A": [5.219, 5.002, 5.242], "angles_deg": [98.5, 90.0, 90.0]}, "gap_eV": {"r²SCAN+rVV10": 4.26, "r²SCAN": 4.31, "PBEsol": 3.76, "LDA": 3.72, "HSE06": 5.35}, "last_filled_and_first_empty_levels'_shifts_from_the_polar_phase_eV": {"HSE06": [-0.05, 0.18]}, "lowest_sites_found": [{"what": "anion vacancy", "bonded_sites": ["Hf", "Sr", "Zr"], "nearest_dopant_A": 2.1, "nearest_vacancy_A": 7.5}, {"what": "anion vacancy", "bonded_sites": ["Hf", "Sr", "Zr"], "nearest_dopant_A": 2.1, "nearest_vacancy_A": 7.5}]}, "antipolar orthorhombic (Pbca)": {"search": "PET-MAD relaxed 18 starts, of which 18 kept this phase, and r²SCAN+rVV10 refined 2.", "r²SCAN+rVV10": {"a_b_c_A": [5.275, 5.046, 5.103], "volume_per_cation_site_A3": 33.95, "by_element": {"Sr": {"coordination": 6.1, "bond_A": 2.467, "bader_charge_e": 1.6}, "Hf": {"coordination": 6.6, "bond_A": 2.127, "bader_charge_e": 2.72}, "Zr": {"coordination": 6.5, "bond_A": 2.145, "bader_charge_e": 2.68}, "O": {"coordination": 3.3, "bond_A": 2.137, "bader_charge_e": -1.36}}, "mean_stress_in_the_plane_GPa": 1.5}, "r²SCAN": {"a_b_c_A": [5.29, 5.058, 5.12], "angles_deg": [89.9, 89.8, 90.0]}, "PBEsol": {"a_b_c_A": [5.266, 5.04, 5.097], "angles_deg": [90.0, 89.9, 90.0]}, "LDA": {"a_b_c_A": [5.219, 5.002, 5.052]}, "gap_eV": {"r²SCAN+rVV10": 4.34, "r²SCAN": 4.38, "PBEsol": 3.82, "LDA": 3.8, "HSE06": 5.46}, "last_filled_and_first_empty_levels'_shifts_from_the_polar_phase_eV": {"HSE06": [-0.11, 0.23]}, "lowest_sites_found": [{"what": "anion vacancy", "bonded_sites": ["Hf", "Sr", "Zr"], "nearest_dopant_A": 2.0, "nearest_vacancy_A": 6.6}, {"what": "anion vacancy", "bonded_sites": ["Hf", "Hf", "Sr"], "nearest_dopant_A": 2.0, "nearest_vacancy_A": 6.6}]}, "tetragonal (P4₂/nmc)": {"search": "PET-MAD relaxed 18 starts, of which 18 kept this phase, and r²SCAN+rVV10 refined 3.", "r²SCAN+rVV10": {"a_b_c_A": [5.275, 5.046, 5.105], "angles_deg": [90.0, 89.5, 90.0], "volume_per_cation_site_A3": 33.96, "by_element": {"Sr": {"coordination": 6.8, "bond_A": 2.476, "bader_charge_e": 1.6}, "Hf": {"coordination": 6.5, "bond_A": 2.125, "bader_charge_e": 2.72}, "Zr": {"coordination": 6.7, "bond_A": 2.153, "bader_charge_e": 2.69}, "O": {"coordination": 3.3, "bond_A": 2.145, "bader_charge_e": -1.36}}, "mean_stress_in_the_plane_GPa": 0.4, "rms_shift_from_the_pure_phase_A": 0.35, "share_of_Hf_and_Zr_with_eight_bonds_of_those_that_vacancies_allow": 0.36}, "r²SCAN": {"a_b_c_A": [5.29, 5.058, 5.118], "angles_deg": [90.0, 89.6, 90.0]}, "PBEsol": {"a_b_c_A": [5.266, 5.04, 5.096], "angles_deg": [90.0, 89.5, 90.0]}, "LDA": {"a_b_c_A": [5.219, 5.002, 5.053], "angles_deg": [90.0, 89.5, 90.0]}, "gap_eV": {"r²SCAN+rVV10": 4.43, "r²SCAN": 4.45, "PBEsol": 3.93, "LDA": 3.92, "HSE06": 5.58}, "last_filled_and_first_empty_levels'_shifts_from_the_polar_phase_eV": {"HSE06": [-0.04, 0.43]}, "lowest_sites_found": [{"what": "anion vacancy", "bonded_sites": ["Hf", "Sr", "Zr", "Zr"], "nearest_dopant_A": 2.1, "nearest_vacancy_A": 3.3}, {"what": "anion vacancy", "bonded_sites": ["Hf", "Hf", "Sr", "Zr"], "nearest_dopant_A": 2.1, "nearest_vacancy_A": 3.3}]}, "best-oriented polar": {"search": "PET-MAD relaxed 18 starts, of which 18 kept this phase, and r²SCAN+rVV10 refined 2.", "r²SCAN+rVV10": {"a_b_c_A": [5.275, 5.046, 5.113], "volume_per_cation_site_A3": 34.02, "by_element": {"Sr": {"coordination": 6.2, "bond_A": 2.452, "bader_charge_e": 1.6}, "Hf": {"coordination": 6.6, "bond_A": 2.126, "bader_charge_e": 2.72}, "Zr": {"coordination": 6.4, "bond_A": 2.138, "bader_charge_e": 2.68}, "O": {"coordination": 3.3, "bond_A": 2.134, "bader_charge_e": -1.36}}, "mean_stress_in_the_plane_GPa": 0.1}, "r²SCAN": {"a_b_c_A": [5.29, 5.058, 5.128], "angles_deg": [89.9, 90.1, 90.0]}, "PBEsol": {"a_b_c_A": [5.266, 5.04, 5.107], "angles_deg": [89.9, 90.1, 90.0]}, "LDA": {"a_b_c_A": [5.219, 5.002, 5.063], "angles_deg": [89.9, 90.1, 90.0]}, "gap_eV": {"r²SCAN+rVV10": 4.01, "r²SCAN": 4.06, "PBEsol": 3.55, "LDA": 3.52, "HSE06": 5.11}, "last_filled_and_first_empty_levels'_shifts_from_the_polar_phase_eV": {"HSE06": [0.0, 0.0]}}, "non-polar orthorhombic (Pbcn)": {"not_found": "It wasn't found without stress, so it wasn't tried as a film."}}, "r²SCAN+rVV10_structure_of_the_polar_phase": {"cell_A": [[10.549, 0.0, 0.0], [0.0, 10.091, 0.0], [-0.015, 0.016, 10.226]], "fractional_positions": {"Sr": "0.0004 0.9877 0.0019; 0.2497 0.4899 0.2472", "Hf": "0.0181 0.0121 0.4973; 0.9804 0.2446 0.7506; 0.0197 0.5080 0.4987; 0.9894 0.7400 0.2562; 0.2655 0.2399 0.5057; 0.2691 0.7429 0.4969; 0.5004 0.2361 0.2613; 0.4847 0.2431 0.7516; 0.5087 0.5093 0.9967; 0.5142 0.5140 0.4978; 0.4829 0.7453 0.2505; 0.7354 0.0131 0.7484; 0.7639 0.2459 0.9999; 0.7692 0.2429 0.5014; 0.7472 0.7370 0.0117", "Zr": "0.9826 0.2458 0.2487; 0.0128 0.5179 0.0033; 0.9901 0.7336 0.7313; 0.2334 0.0158 0.2551; 0.2331 0.0065 0.7453; 0.2556 0.2333 0.9811; 0.2339 0.5084 0.7498; 0.2672 0.7449 0.9991; 0.5145 0.0131 0.0035; 0.5180 0.0088 0.5024; 0.4841 0.7431 0.7488; 0.7433 0.0110 0.2462; 0.7347 0.5109 0.2564; 0.7322 0.5092 0.7524; 0.7656 0.7460 0.5025", "O": "0.1439 0.1607 0.1318; 0.1182 0.1534 0.3780; 0.1305 0.1456 0.6232; 0.1201 0.1555 0.8652; 0.0484 0.4135 0.1746; 0.1771 0.4057 0.4572; 0.0618 0.4169 0.6900; 0.1874 0.4188 0.9466; 0.1189 0.6714 0.1151; 0.1176 0.6495 0.3796; 0.1356 0.6460 0.6211; 0.1134 0.6466 0.8682; 0.0704 0.9175 0.2214; 0.1911 0.9207 0.4475; 0.0616 0.9127 0.6852; 0.1931 0.9050 0.9170; 0.3870 0.1394 0.1250; 0.3727 0.1125 0.3750; 0.3869 0.1094 0.6249; 0.3679 0.1020 0.8721; 0.4218 0.3508 0.4167; 0.3150 0.3366 0.6863; 0.4271 0.3434 0.9263; 0.3921 0.6240 0.1160; 0.3789 0.6197 0.3802; 0.3818 0.6042 0.6248; 0.3649 0.6090 0.8723; 0.3261 0.8587 0.1721; 0.4333 0.8505 0.4240; 0.3207 0.8406 0.6750; 0.4445 0.8448 0.9259; 0.6353 0.1450 0.1278; 0.6246 0.1435 0.3788; 0.6349 0.1496 0.6275; 0.6122 0.1447 0.8785; 0.5350 0.4094 0.1760; 0.6729 0.4052 0.4268; 0.5652 0.4123 0.6802; 0.6788 0.4146 0.9308; 0.6296 0.6386 0.1311; 0.6183 0.6488 0.3777; 0.6334 0.6442 0.6273; 0.6129 0.6455 0.8784; 0.5789 0.9059 0.1735; 0.6865 0.9105 0.4259; 0.5712 0.9105 0.6775; 0.7030 0.9133 0.9291; 0.8758 0.1230 0.1297; 0.8698 0.1060 0.3778; 0.8843 0.1084 0.6229; 0.8559 0.1234 0.8665; 0.8013 0.3460 0.1791; 0.9260 0.3468 0.4272; 0.8139 0.3450 0.6750; 0.9240 0.3569 0.9222; 0.8742 0.6090 0.1266; 0.8663 0.6093 0.3756; 0.8825 0.6020 0.6244; 0.8677 0.6481 0.8797; 0.8342 0.8514 0.1595; 0.9345 0.8394 0.4394; 0.8202 0.8439 0.6844"}}, "notes_on_the_results": {"doubts": ["The cell that is listed as tetragonal is so only on average. It has distorted with the cell's own period, and only 36% of the Hf and Zr that could have eight bonds keep them. An undistorted tetragonal phase would lie higher."]}, "run_times": ["one phase's search with PET-MAD, and its r²SCAN+rVV10 relaxations in our DFT code, 4 runs (94 atoms): 1,216 to 1,786 s each on 4 vCPUs (AMD EPYC).", "one phase's search with PET-MAD, and its r²SCAN+rVV10 relaxations in our DFT code, 6 runs (94 atoms): 1,747 to 6,444 s each on 8 vCPUs (AMD EPYC, Intel Xeon).", "tighter r²SCAN+rVV10 relaxations of the phases in our DFT code, 6 runs (94 atoms): 64 to 94 s each on 8 vCPUs (AMD EPYC, AMD EPYC 9755).", "one phase's r²SCAN+rVV10 relaxations in our DFT code as a clamped film, with starts and steps from PET-MAD, 5 runs (94 atoms): 140 to 381 s each on 8 vCPUs (AMD EPYC, AMD EPYC 9755, Intel Xeon).", "r²SCAN+rVV10 single points in our DFT code, with a search for lower electronic states and Bader charges (94 atoms): 1,700 s on 8 vCPUs (AMD EPYC 9755).", "the phases, bands and saddle relaxed again in r²SCAN, in our DFT code, with steps from PET-MAD (94 atoms): 1,753 s on 8 vCPUs (AMD EPYC 9755).", "tighter r²SCAN relaxations of the phases in our DFT code (94 atoms): 325 s on 8 vCPUs (AMD EPYC 9755).", "r²SCAN single points in our DFT code, with a search for lower electronic states (94 atoms): 905 s on 8 vCPUs (AMD EPYC 9755).", "the phases, bands and saddle relaxed again in PBEsol, in our DFT code, with steps from PET-MAD (94 atoms): 801 s on 8 vCPUs (AMD EPYC 9755).", "tighter PBEsol relaxations of the phases in our DFT code (94 atoms): 222 s on 8 vCPUs (AMD EPYC 9755).", "PBEsol single points in our DFT code, with a search for lower electronic states (94 atoms): 190 s on 8 vCPUs (AMD EPYC 9755).", "the phases, bands and saddle relaxed again in LDA, in our DFT code, with steps from PET-MAD (94 atoms): 1,665 s on 8 vCPUs (AMD EPYC 9755).", "tighter LDA relaxations of the phases in our DFT code (94 atoms): 206 s on 8 vCPUs (AMD EPYC 9755).", "LDA single points in our DFT code, with a search for lower electronic states (94 atoms): 211 s on 8 vCPUs (AMD EPYC 9755).", "HSE06 single points in our DFT code, with a search for lower electronic states, 2 runs (94 atoms): 14 to 73 s each on one H100."]}